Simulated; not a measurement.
{"step": "NbBr3* → NbBr2* + Br*", "face": "NbSi₂(10-12)", "about": "Part of a network of reactions for the thermal atomic layer deposition of NbSi2 on itself. The slab was cut from the crystal at rev-vdW-DF2's lattice (a = 4.810, c = 6.607 Å), and is 7.6 Å thick, with its lowest 52% of atoms held and Si outermost. In rev-vdW-DF2 it had the lowest surface energy, by only 1 to 3%, of 24 endings of 6 low-index faces that aren't polar, each in its smallest cell, at chemical potentials midway between those of the film's equilibria with its two neighbouring solids. In rev-vdW-DF2's tests of this slab with Cl, CO and an adatom, a finer k-mesh than the energies' moved an energy of adsorption by up to 0.006 eV (0.5%), a wider cell (where the site was the same) by 0.01 eV (1.0%), and more held layers by 0.03 eV (2.5%), where the percentages are of those energies' mean size.", "method": "Plane-wave PAW DFT in our DFT code. rev-vdW-DF2 made the structures and vibrations, from starts that learned potentials proposed, and r²SCAN+rVV10, optB88-vdW and RPBE are single points on those structures. optB88-vdW is close kin to rev-vdW-DF2, so their agreement shows little, and RPBE has no dispersion, so it binds large fragments too weakly. A star marks what is adsorbed. Each fragment is alone in its cell on a clean face, where a film that grows is crowded and rough. Energies are electronic, with no zero-point energy unless they say so. The slab is Nb27Si60, with its lowest 45 atoms held, in a cell of 1.53 nm² by 25 Å, with a dipole correction. Its k-mesh is 2×2 shifted for structures and 3×3 shifted for energies, which are extrapolated from a Gaussian smearing of 0.2 eV. Each energy had a search for lower electronic states. rev-vdW-DF2's also tested for a magnet, and the other methods have spin only where it found one. Wavenumbers are with the slab held still, so by the reduced mass the stretch of a bond to one of its atoms is too low, by up to about half where that atom is much the lighter. Reactants and products are each at their lowest found, and apart, from runs that aren't among those timed here. Atoms count as bonded within 1.22 times the sum of their covalent radii plus 0.1 Å, and hollows of different stacking aren't told apart.", "search": "The learned potential PET-MAD began 18 scans and 40 guesses with the bonds half made, and refined the lowest, which it also tried at 24 other places. Another learned potential climbed from 32 copies of the lowest tops. DFT tried 4 of the lowest paths, and a lower one may exist. Moves between sites and conformers are taken to be faster than the step. One calculator jumped between all these structures, which is the likely cause of any warning on its trajectory's energy.", "known_errors": ["Against 15 barriers of small molecules on Ru, Rh, Ir and NiAl, derived from measurements (three are those of functionals that match molecular beams, one of them RPBE), the mean absolute error was 0.41 eV (46% of the mean size) in rev-vdW-DF2, 0.50 (55%) in r²SCAN+rVV10, 0.35 (39%) in optB88-vdW and 0.16 (18%) in RPBE. On average rev-vdW-DF2 put the 7 from the gas 0.56 eV (77%) too low, the 5 splittings on the surface 0.29 eV (31%) too low and the 3 recombinations 0.28 eV (22%) too high. In rev-vdW-DF2, 29 differences between them of over 0.2 eV (0.87 on average) were 58% off, and 86% had the right sign. So rev-vdW-DF2 missed our pass mark (0.2 eV and 25%, with differences under 50% off and 85% right in sign). RPBE met it. Trends between faces are barely tested. No measured case had a halogen, a precursor or a large ligand, or was on Mo or a silicide.", "In all 26 whole reactions that were checked against tabulated enthalpies (of metal halides, carbonyls and RuO₄), all four methods put the way from the gaseous precursor to the film too far uphill, by a mean 1.6 to 1.9 eV a molecule (47% to 57% of the mean size). Their spread doesn't show this error, and how it's shared among the steps is unknown.", "A random 162 steps were searched again on PET-MAD alone, about three times as hard and from another seed. In rev-vdW-DF2 its top was over 0.1 eV lower (about 14% of a typical barrier) in 24, and that much higher in 11. Only 10 of the lower ones were converged saddles that lead to the products, and those were at most 0.5 eV lower.", "As a test of the program alone, VASP made r²SCAN+rVV10 single points on the same structures for 1099 steps of smaller fragments without spin. Its barriers differed from our DFT code's by a mean 0.004 eV (0.6% of their mean size), and by at most 0.03."], "outcome": "The top is a saddle that was converged on DFT's forces, with a negative curvature along its mode. DFT relaxations from its two sides gave the structures before and after it. Those could stop at 0.05 eV/Å, so either may be a shelf and no true minimum.", "top_above_the_reactants_eV": {"rev-vdW-DF2": 0.36, "r²SCAN+rVV10": 0.56, "optB88-vdW": 0.38, "RPBE": 0.31, "range": "0.25 eV, 62% of their mean size (0.20 eV without RPBE)"}, "reaction_energy_eV": {"rev-vdW-DF2": -0.19, "r²SCAN+rVV10": -0.04, "optB88-vdW": -0.11, "RPBE": 0.16, "range": "0.35 eV, 280% of their mean size (0.15 eV without RPBE)", "signs": "differ, but only by RPBE's"}, "rates": {"about": "By transition-state theory, at kT/h over the highest in free energy of the top and the two sides, with no tunnelling, diffusion or count of equivalent paths. Where two fragments meet, a constant is per site, and is to be multiplied by both coverages. The adsorbate's atoms vibrate harmonically on a rigid slab, with imaginary modes and those under 50 cm⁻¹ raised to that, which understates the entropy of what is loosely bound.", "°C": [200, 300, 400], "forward": {"rev-vdW-DF2_zero_point_change_to_the_top_eV": -0.01, "rev-vdW-DF2_prefactor_over_the_top_at_300_°C_per_s": "5.4e+12", "log10_rate_constant_per_s": {"rev-vdW-DF2": [9.0, 9.7, 10.2], "r²SCAN+rVV10": [6.9, 7.9, 8.6], "optB88-vdW": [8.8, 9.5, 10.0], "RPBE": [9.6, 10.1, 10.5], "range": [2.7, 2.2, 1.9], "range_without_RPBE": [2.1, 1.8, 1.6]}}, "backward": {"rev-vdW-DF2_zero_point_change_to_the_top_eV": -0.02, "rev-vdW-DF2_prefactor_over_the_top_at_300_°C_per_s": "1.7e+13", "log10_rate_constant_per_s": {"rev-vdW-DF2": [7.6, 8.6, 9.3], "r²SCAN+rVV10": [6.9, 8.1, 8.8], "optB88-vdW": [8.1, 9.0, 9.7], "RPBE": [11.8, 12.1, 12.3], "range": [4.9, 4.0, 3.5], "range_without_RPBE": [1.2, 0.9, 0.9]}}}, "in_rev-vdW-DF2": {"apart": {"NbBr3*": "Nb to 2 Nb and 4 Si; Br to 1 Nb (×2)", "NbBr2*": "Nb to 3 Nb and 3 Si; Br to 1 Nb; Br to 2 Nb", "Br*": "Br to 1 Nb and 1 Si"}, "along_the_path": {"before": {"eV_against_the_top_on_the_structures_mesh": -0.19, "parting_Nb1–Br2_Å": 2.73, "bonded": "Nb to 2 Nb and 5 Si; Br to 1 Nb (×2)"}, "top": {"eV_against_the_top_on_the_structures_mesh": 0.0, "parting_Nb1–Br2_Å": 3.38, "bonded": "Nb to 2 Nb and 5 Si; Br to 1 Nb (×2)"}, "after": {"eV_against_the_top_on_the_structures_mesh": -0.37, "parting_Nb1–Br2_Å": 4.24, "bonded": "Nb to 2 Nb and 5 Si; Br to 1 Nb and 1 Si; Br to 1 Nb"}}, "at_the_top": {"bonds_to_the_slab_Å": {"Nb1–Si(s)": [2.57, 2.59, 2.67, 2.81, 3.09], "Nb1–Nb(s)": [3.08, 3.25], "Br2–Nb(s)": [2.69], "Br3–Nb(s)": [2.8]}, "own_bonds_Å": {"Nb1–Br3": 2.7, "Nb1–Br4": 2.51}, "bader_charge_e": -0.37, "bader_charges_e": {"Nb1": 1.17, "Br2": -0.52, "Br3": -0.52, "Br4": -0.5}, "work_function_eV": {"clean": 4.98, "with_it": 5.35}, "d_band_centre_of_the_bonded_atoms_when_clean_eV": 0.64, "largest_move_of_a_slab_atom_Å": 0.23, "wavenumbers_cm-1": "69i 34 39 50 54 78 103 130 146 158 186 273", "structure_Å": "Nb1 0.00 0.00 1.01; Br2 -3.10 -0.92 1.99; Br3 0.47 2.40 2.15; Br4 0.78 -1.32 2.99; Si(s) -0.21 -0.04 -1.57; Nb(s) 0.58 2.53 -0.64; Nb(s) -2.60 -1.02 -0.65; Si(s) 1.61 -1.61 -0.63; Si(s) 2.36 0.69 -0.04; Si(s) -0.82 -2.78 -0.06; Si(s) -1.87 1.44 -0.01"}}, "doubts": ["Some of these results are doubtful; see the notes after them."], "notes_on_the_results": {"doubts": ["NbBr3* moves distant atoms of the slab by up to 0.9 Å, so its energy may include a change of the face itself.", "NbBr2* moves an atom of the slab by 1.58 Å, so it doesn't simply lie on the face as that was cut."]}, "run_times": ["a search for a fragment's poses with the learned potential PET-MAD (91 atoms): 614 s on 16 vCPUs (Intel Xeon).", "a search for a step's saddles with the learned potential PET-MAD (91 atoms): 775 s on 16 vCPUs (Intel Xeon).", "rev-vdW-DF2 search for a saddle and its ends in our DFT code, with the learned potential PET-MAD choosing the steps, 2 runs (91 atoms): 297 to 651 s each on 16 vCPUs (AMD EPYC).", "rev-vdW-DF2 relaxation of a slab in our DFT code (87 atoms): 33 s on 16 vCPUs (AMD EPYC).", "rev-vdW-DF2 single point on a slab in our DFT code, with a search for lower electronic states, 3 runs (87 to 91 atoms): 16 to 217 s each on 16 vCPUs (AMD EPYC).", "r²SCAN+rVV10 single point on a slab in our DFT code, with a search for lower electronic states, 2 runs (87 to 91 atoms): 89 to 369 s each on 16 vCPUs (AMD EPYC, Intel Xeon).", "optB88-vdW single point on a slab in our DFT code, with a search for lower electronic states, 2 runs (87 to 91 atoms): 43 to 48 s each on 16 vCPUs (AMD EPYC).", "RPBE single point on a slab in our DFT code, with a search for lower electronic states, 2 runs (87 to 91 atoms): 24 to 30 s each on 16 vCPUs (AMD EPYC).", "searches for saddles and their ends with a learned potential, and not DFT (91 atoms): 24 s on one shared H100.", "rev-vdW-DF2 force constants of an adsorbate by finite differences in our DFT code (91 atoms): 414 s on 16 vCPUs (AMD EPYC)."]}